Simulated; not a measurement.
{"formula": "MgB2", "space_group": "P6/mmm", "property": "sound speeds, the Debye temperature, and rough estimates of the thermal conductivity", "method": {"name": "Christoffel's equation for sound, starting from the crystal as relaxed in optB88-vdW", "program": "VASP 6.6.1", "run_in": "optB88-vdW", "by_quantity": ["Debye temperature, longitudinal speed of sound, transverse speed of sound: optB88-vdW, from the elastic constants"], "in_general": "The elastic constants, from strained cells in the ground state's own method, give the speeds and the Debye temperature. Cahill's model gives the conductivity of a glass, and Slack's formula a rough one for the crystal, with no scattering calculated and the anharmonicity guessed from Poisson's ratio. In our test on 51 measured crystals, with r²SCAN's elastic constants, Slack's was typically off by a factor of 2.6, either way. The ground state's own program gives the stresses. Our own scripts fit the elastic constants to them, and apply the published formulas."}, "structure": {"cell": {"a": 3.074, "c": 3.512}, "sites": [["Mg", "1a", 0, 0, 0], ["B", "2d", "1/3", "2/3", 0.5]], "relaxed_in": "optB88-vdW", "starting_structure": "a measured one from the Crystallography Open Database"}, "values": {"longitudinal_sound_speed_of_a_polycrystal_in_km/s": 10.73, "shear_sound_speed_of_a_polycrystal_in_km/s": 6.67, "Debye_mean_of_the_sound_speeds_in_km/s": 7.15, "highest_sound_speed_in_any_direction_in_km/s": 12.64, "lowest_sound_speed_in_any_direction_in_km/s": 5.09, "acoustic_impedance_of_a_polycrystal_in_MRayl": 28.5, "Debye_temperature_from_the_elastic_constants_in_K": 1002, "least_lattice_thermal_conductivity_at_300_K_by_Cahill's_model_in_W/(m_K)": 1.74, "lattice_thermal_conductivity_at_300_K_by_Slack's_formula_in_W/(m_K)": null}, "notes_on_the_results": {"notes": ["Sound, from the elastic constants by VASP's optB88-vdW: in a polycrystal 10.73 km/s lengthwise and 6.67 in shear, from a bulk modulus of 148 GPa, a shear modulus of 118 GPa and a density of 2.65 g/cm³. Its acoustic impedance is 28.5 MRayl.", "The three waves' speeds in km/s are 12.64, 8.32 and 5.09 along a; 10.05, 5.09 and 5.09 along c. Over all directions they range from 5.09 to 12.64.", "Debye temperature: 1002 K, from a mean speed of 7.15 km/s, which is over the single crystal's directions and weights the slowest waves most.", "Cahill's model gives 1.74 W/(m K) at 300 K for the conductivity that its lattice would have as a glass, which is roughly the least that it could have.", "In optB88-vdW it is a metal, whose electrons carry and scatter heat, so Slack's estimate is left out."]}, "run_times": {"this_calculation": ["The learned potential PET-OMat, finite-difference Hessian to precondition DFT's relaxation, 4 runs (3 atoms): 1 to 11 s each on 4 vCPUs (AMD EPYC), summing to 23 s.", "VASP, optB88-vdW relaxation in a fixed cell for the elastic constants, 4 runs (3 atoms, 12,096 k-points): from 43 s (1 step) to 5.2 min (4 steps) on 16 vCPUs, summing to 11 min.", "Together these used 3.0 vCPU-hours."]}}